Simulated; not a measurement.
{"formula": "Y2CoZnC", "space_group": "P4/mmm", "property": "magnetic ground state among collinear orders", "method": {"name": "r²SCAN", "program": "dft", "known_error": "On metals of V to Ni other than oxides and halides in our tests, it told rightly whether a magnet has a net moment or is an antiferromagnet in 82 of 96, made strong magnets' net moments 14% too large on average, and gave moments to 13 of 22 that have no magnetic order. Its competing phases and elements may have used any of our builds. Put on one zero, their energies agreed within 0.13 meV per atom in nine of ten, but about one magnetic run in fifty ended in another state."}, "notes": ["The moments are spins alone, and a site's is that within a sphere whose radius is about 0.4 of its atom's shortest bond.", "r²SCAN puts the magnetic metals Cr, Fe and Co too low in energy beside many of their compounds, so one that has been made can seem unstable, most of all where that element is among its competing phases.", "Plain r²SCAN's moments in the antiferromagnetic metals that we tested were about right where the measured ones are large, but 1 to 2 μB too high where those are about 2 μB or less. Plain r²SCAN also gives moments, small or large, to many metals that have no magnetic order."], "caution": "Some of these results are doubtful; see the notes after them.", "values": {"magnetic_order": "antiferromagnetic", "kind_of_order_is_decided_in_this_method": true, "net_moment_μB_per_formula_unit": 0.0, "site_moments_μB": {"Co": [1.12, -1.12]}, "list_of_orders": [{"order": "the ground state's order (spins opposed in all of the Co–Co pairs at 3.60 Å and none at 4.98 Å)", "energy_meV_per_magnetic_atom": -44}, {"order": "spins opposed in all of the Co–Co pairs at 3.60 Å and 1/4 at 4.98 Å", "energy_meV_per_magnetic_atom": -39}, {"order": "spins opposed in all of the Co–Co pairs at 3.60 Å and half at 4.98 Å", "energy_meV_per_magnetic_atom": -36}, {"order": "spins opposed in all of the Co–Co pairs at 3.60 Å and all at 4.98 Å (0.9 μB on Co)", "energy_meV_per_magnetic_atom": -21}, {"order": "no moments", "energy_meV_per_magnetic_atom": 0}]}, "structure": {"cell": {"a": 4.986, "c": 3.63}, "sites": [["Y", "2e", 0, 0.5, 0.5], ["Co", "1a", 0, 0, 0], ["Zn", "1c", 0.5, 0.5, 0], ["C", "1b", 0, 0, 0.5]], "relaxed_in": "r²SCAN", "starting_structure": "a calculated one from the Open Quantum Materials Database"}, "ground_state": {"method": "r²SCAN", "program": "dft", "energy_above_hull_meV_per_atom": 3}, "notes_on_the_results": {"notes": ["By their coarse meshes of k-points, the list's energies can be several meV off.", "Spins are opposed in all of the Co–Co pairs at 3.63 Å and in none at 4.99 Å. The spins form alternating (001) layers, 3.6 Å apart.", "This is the lowest state found from nine collinear starts. The list's distances and energies, per Co, are from rougher runs with fewer k-points, on the structure relaxed from parallel spins. With the two compared states relaxed and with the full k-points, this state lies 50 meV per Co below the state without moments. The list leaves out further states, from −1.3 up."]}}